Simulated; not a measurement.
{"case": "C in place of Si at the interface of Ag(111) on Si(111)", "method": "The results below are calculated by density functional theory, and not measured. Each follows the name of its functional. The learned potential PET-MAD relaxed 226 starting structures. From its lowest, r²SCAN in our DFT code (PAW, 500 eV, Gaussian smearing of 0.1 eV) relaxed 17 to 0.02 eV/Å on a shifted 3×3 k-mesh, and gave the listed sites' values on 6×6. The slab has a dipole correction. Its two ends are held, at the distance that PET-MAD's relaxation or else the clean cell gave, unless r²SCAN's stress across it was over 0.3 GPa and so reset that. HSE06, also in our DFT code, ran on the whole cell at r²SCAN's structures. Its value is its difference from r²SCAN on 4×4, added to r²SCAN's. Taking that on 3×3 instead moves the energies and shifts that are given by up to 0.01 eV. Band edges are the bulk crystal's in the same functional, placed in the cell by the potential at its atoms. For the lower density, only each region's lowest site, and any undistorted rival of a distorted one, were relaxed again by r²SCAN in a wider cell, with spin where they had it and values on 3×3. The meshes leave a change of under about 0.03 eV between the densities unresolved. A site has spin only where a moment is given. Nothing has spin–orbit coupling.", "check_against_measurements": "This method failed its check against measurements: r²SCAN missed 14 segregation and partition energies at silicides and germanides by 0.46 eV (root mean square), against 0.28 eV for guessing zero, though nearly all of those rest on one study each and about half weren't at equilibrium. Its shifts at the lowest site missed 22 measured changes in the effective barrier, mostly at unknown densities of dopant, by 0.26 eV, against 0.29 eV for guessing no change, and had the right sign for only 11 of the 15 that were 0.1 eV or more. No measurement tested the segregation energy from the semiconductor's interior, which site is lowest, the barriers themselves, or any value in HSE06 or at the lower density.", "numerical_checks": "In 24 cases at contacts, r²SCAN single points in VASP came within 0.08 eV of our DFT code's for one segregation energy each and any shift, and a finer k-mesh moved those by up to 0.04 eV. A longer search found no lower site for that energy but for a form of Se in Si that only a dense sheet can take. A slab thinner by a fifth moved four dopants' energies at one contact by up to 0.07 eV from the semiconductor's interior and 0.13 eV from the metal's.", "limits": "This is one ordered interface at 0 K, with one dopant atom in each cell. It has no steps, dislocations, vacancies, clusters or second phases, which can dominate a real sample, and nothing tests whether so much of the dopant would dissolve.", "interface": "Calculated figures here are r²SCAN's, unless another method is named. Ag (fcc, space group Fm-3m, with a = 4.11 Å before straining) is laid with its (111) face on Si(111), and its [−1 1 0] direction along the semiconductor's [2 1 −3]. The semiconductor has r²SCAN's own lattice, and the contact is strained to fit it, by +0.2% both along that direction and across it. This orientation was picked because it fits a small cell, and needn't be the one in which a real film grows. The Si ends in a plane of 4 Si. The next plane has 7 Ag, and the one over it 7 Ag. The bonds from the semiconductor to the contact, up to 1.2 times the sum of the covalent radii, are 7 Si–Ag of 2.46 to 2.68 Å. The slab has 29 Å of the semiconductor under 14 Å of the contact. The contact's far face is held on the strained crystal's sites, and is bare. Hydrogen closes every bond of the semiconductor's far face. In r²SCAN the Fermi level lies in or close to the valence band, so carriers bend the bands, by 0.04 eV between a depth of 8 Å and where the barrier is read. The learned potential PET-MAD searched over where the contact begins and how the two lie, with single atoms of Ag added or removed, and r²SCAN relaxed 4 of its lowest structures. The lowest of those was taken. Short anneals with that potential then found no lower arrangement of the same atoms. The search may have missed a lower structure, and kept only abrupt ones, so any mixing or further reaction of the two crystals is left out. The structure wasn't compared with a measured one.", "definitions": "The segregation energy is that of the cell with C on the lowest site found at the interface, less that with it on the lowest found in one side's interior, both in place of Si. It is negative where the dopant prefers the interface, which reaches from about 4.5 Å under the boundary to 4.7 Å over it. The boundary is the height at which Si, below, meets Ag. The energies in sites count from that lowest site at the interface. Every cell is neutral and has one dopant, so in an interior too the dopants form a sheet. Its carriers can pass to the other side, 1 to 2 nm away, so that reference isn't a bulk crystal's at a set Fermi level. The shift is the doped cell's barrier for electrons less the clean cell's, from the electrostatic potential at the deep atoms of each side, so that it includes any band bending in the first 1 to 2 nm. The barrier for holes changes by as much the other way. A barrier lies between the Fermi level and a band edge of bulk Si, and is negative where the Fermi level is in that band. C was also tried in place of Ag or as an interstitial, with DFT only where the potential put that near the lowest. Sites that replace different atoms are compared at the chemical potentials that the crystals Si and Ag set.", "dopant_density_in_1e14_per_cm2": 1.95, "segregation_energy_eV": {"from the interior of Si": {"r2SCAN": -0.14, "HSE06": -0.16}}, "electron_barrier_shift_eV": {"r2SCAN": -0.06, "HSE06": -0.08}, "lowest_site_at_the_interface": {"relaxed_in": "r2SCAN", "place": "the third atomic layer of Si", "sort": "in place of Si", "height_over_the_boundary_A": -4.4, "neighbours": "4 Si at 1.97 to 2.08 Å", "replaces_atom": 82}, "barriers_eV": {"r2SCAN": {"clean": {"for electrons": 0.64, "for holes": 0.14}, "doped": {"for electrons": 0.58, "for holes": 0.2}}, "HSE06": {"clean": {"for electrons": 0.91, "for holes": 0.24}, "doped": {"for electrons": 0.83, "for holes": 0.32}}}, "at_a_lower_density_in_r2SCAN": {"dopant_density_in_1e14_per_cm2": 0.65, "segregation_energy_eV": {"from the interior of Si": -0.19}, "electron_barrier_shift_eV": -0.02, "neighbours_at_the_interface": "4 Si at 1.99 to 2.01 Å"}, "over_all_sorts_of_site_in_r2SCAN": {"lowest_sort": {"at the interface": "in place of Si", "inside Si": "in place of Si", "inside Ag": "as an interstitial"}, "segregation_energy_eV": {"from the interior of Si": -0.14, "from the interior of Ag": -2.37}, "electron_barrier_shift_eV": -0.06}, "sites": [{"relaxed_in": "r2SCAN", "place": "the interior of Si", "sort": "in place of Si", "height_over_the_boundary_A": -14.6, "neighbours": "4 Si at 1.98 to 2.08 Å", "replaces_atom": 36, "counts_as_the_interface": false, "energy_eV": {"r2SCAN": 0.14, "HSE06": 0.16}}, {"relaxed_in": "r2SCAN", "place": "the sixth atomic layer of Si", "sort": "in place of Si", "height_over_the_boundary_A": -8.3, "neighbours": "4 Si at 1.98 to 2.08 Å", "replaces_atom": 49, "counts_as_the_interface": false, "energy_eV": {"r2SCAN": 0.11}}, {"relaxed_in": "r2SCAN", "place": "the third atomic layer of Si", "sort": "in place of Si", "height_over_the_boundary_A": -4.4, "neighbours": "4 Si at 1.97 to 2.08 Å", "replaces_atom": 82, "counts_as_the_interface": true, "energy_eV": {"r2SCAN": 0.0, "HSE06": 0.0}, "electron_barrier_shift_eV": {"r2SCAN": -0.06, "HSE06": -0.08}}, {"relaxed_in": "r2SCAN", "place": "the second atomic layer of Si", "sort": "in place of Si", "height_over_the_boundary_A": -2.1, "neighbours": "4 Si at 1.95 to 2.08 Å", "replaces_atom": 79, "counts_as_the_interface": true, "energy_eV": {"r2SCAN": 0.19}, "electron_barrier_shift_eV": {"r2SCAN": -0.05}}, {"relaxed_in": "r2SCAN", "place": "the second atomic layer of Si", "sort": "in place of Si", "height_over_the_boundary_A": -2.1, "neighbours": "4 Si at 1.95 to 2.07 Å", "replaces_atom": 71, "counts_as_the_interface": true, "energy_eV": {"r2SCAN": 0.26}, "electron_barrier_shift_eV": {"r2SCAN": -0.03}}, {"relaxed_in": "r2SCAN", "place": "the first atomic layer of Si", "sort": "in place of Si", "height_over_the_boundary_A": -1.4, "neighbours": "3 Si at 1.97 to 1.98 Å and 1 Ag at 2.34 Å", "replaces_atom": 76, "counts_as_the_interface": true, "energy_eV": {"r2SCAN": 0.19}, "electron_barrier_shift_eV": {"r2SCAN": -0.06}}, {"relaxed_in": "r2SCAN", "place": "the interior of Ag", "sort": "as an interstitial", "height_over_the_boundary_A": 7.1, "neighbours": "6 Ag at 2.16 to 2.19 Å", "counts_as_the_interface": false, "energy_eV": {"r2SCAN": 2.47}}, {"relaxed_in": "r2SCAN", "place": "the interior of Ag", "sort": "as an interstitial", "height_over_the_boundary_A": 9.4, "neighbours": "6 Ag at 2.17 to 2.19 Å", "counts_as_the_interface": false, "energy_eV": {"r2SCAN": 2.37}}], "change_in_an_electrons_potential_energy": {"about": "In r²SCAN, with the dopant on that lowest site: the median over the other atoms in slices of 4 Å, against the deep atoms of Si.", "height_over_the_boundary_A": [-30, -27, -22, -17, -14, -10, -6, -2, 2, 6, 9, 14], "eV": [0.0, 0.0, 0.0, 0.0, 0.0, 0.03, -0.08, 0.06, 0.05, 0.06, 0.06, 0.06]}, "structures": {"about": "Cartesian positions in Å, both relaxed in r²SCAN. The doped one has the lowest site at the interface, and began from PET-MAD's relaxed structure. Atoms count from 1.", "cell": [[7.6993, 0.0, 0.0], [-3.8496, 6.6678, 0.0], [0.0, 0.0, 60.0316]], "boundary_z": 38.22, "held_atoms": [1, 2, 8, 9, 15, 16, 22, 23, 29, 30, 31, 32, 109, 113, 117, 121, 125, 129, 133], "clean": ["Si -1.915 3.324 7.995", "Si 0.009 4.435 8.755", "Si 0.009 4.437 11.108", "Si 1.933 5.549 11.894", "Si 1.932 5.551 14.250", "Si -3.843 6.662 15.036", "Si -3.843 6.664 17.392", "Si -3.840 6.658 7.995", "Si 1.934 1.101 8.755", "Si 1.934 1.103 11.108", "Si 3.858 2.215 11.894", "Si 3.857 2.217 14.250", "Si -1.918 3.329 15.035", "Si -1.919 3.330 17.392", "Si 1.934 3.324 7.995", "Si 3.859 4.435 8.755", "Si 3.859 4.437 11.108", "Si -1.916 5.549 11.894", "Si -1.917 5.551 14.250", "Si 0.007 6.663 15.035", "Si 0.006 6.664 17.392", "Si 0.010 6.658 7.995", "Si 5.784 1.101 8.755", "Si 5.783 1.103 11.108", "Si 0.008 2.215 11.894", "Si 0.008 2.217 14.250", "Si 1.932 3.329 15.035", "Si 1.931 3.330 17.392", "H -1.915 3.324 6.500", "H -3.840 6.658 6.500", "H 1.934 3.324 6.500", "H 0.009 6.658 6.500", "Si 1.931 1.108 18.177", "Si 1.930 1.110 20.534", "Si 3.854 2.222 21.320", "Si 3.853 2.224 23.677", "Si -1.922 3.336 24.462", "Si -1.923 3.337 26.819", "Si 0.001 4.449 27.607", "Si -0.001 4.452 29.965", "Si 1.927 5.562 30.749", "Si 0.006 4.442 18.176", "Si 0.005 4.444 20.533", "Si 1.929 5.556 21.319", "Si 1.927 5.558 23.675", "Si -3.847 6.670 24.459", "Si -3.848 6.671 26.814", "Si 1.924 1.116 27.602", "Si 1.921 1.120 29.959", "Si 3.849 2.230 30.734", "Si 5.780 1.108 18.177", "Si 5.779 1.110 20.534", "Si 0.004 2.222 21.319", "Si 0.003 2.225 23.675", "Si 1.927 3.336 24.462", "Si 1.926 3.339 26.819", "Si 3.852 4.451 27.602", "Si 3.852 4.455 29.959", "Si -1.925 5.568 30.750", "Si 3.855 4.442 18.177", "Si 3.854 4.444 20.534", "Si -1.920 5.556 21.319", "Si -1.922 5.557 23.675", "Si 0.002 6.669 24.462", "Si 0.000 6.671 26.819", "Si 5.776 1.114 27.602", "Si 5.774 1.115 29.958", "Si -0.005 2.229 30.749", "Si 1.925 5.559 33.109", "Si -0.005 0.009 33.897", "Si -0.013 0.021 36.270", "Si 1.930 1.106 37.077", "Si 3.845 2.232 33.087", "Si -1.943 3.350 33.884", "Si -1.956 3.375 36.251", "Si -0.011 4.467 37.017", "Si -1.926 5.574 33.111", "Si 3.857 0.017 33.883", "Si 3.863 0.029 36.250", "Si 5.776 1.165 37.079", "Si -0.014 2.231 33.110", "Si 1.921 3.329 33.880", "Si 1.904 3.327 36.244", "Si 3.799 4.464 37.074", "Ag 4.427 0.705 39.308", "Ag 5.481 2.011 41.710", "Ag -1.100 3.252 44.091", "Ag -0.614 1.641 39.350", "Ag 0.543 2.901 41.732", "Ag 1.641 4.208 44.094", "Ag 4.916 3.604 39.313", "Ag -1.683 4.846 41.733", "Ag -0.564 6.104 44.093", "Ag 2.762 5.418 39.343", "Ag -0.016 0.070 41.738", "Ag 1.103 1.340 44.098", "Ag 2.156 2.571 39.295", "Ag 3.257 3.866 41.704", "Ag 4.379 5.150 44.101", "Ag -0.016 4.507 39.480", "Ag 1.101 5.802 41.734", "Ag 6.042 0.404 44.100", "Ag -2.186 6.464 39.361", "Ag 2.770 1.017 41.707", "Ag 3.848 2.300 44.085", "Ag 0.003 4.527 46.457", "Ag 1.103 5.784 48.823", "Ag 6.060 0.388 51.181", "Ag -0.531 1.673 53.532", "Ag 2.749 5.483 46.462", "Ag 0.002 0.071 48.822", "Ag 1.104 1.348 51.182", "Ag 2.219 2.625 53.532", "Ag 4.395 0.718 46.462", "Ag 5.506 1.974 48.826", "Ag -1.091 3.251 51.180", "Ag 0.019 4.530 53.532", "Ag 2.203 2.622 46.462", "Ag 3.310 3.883 48.824", "Ag 4.417 5.159 51.182", "Ag -2.181 6.435 53.532", "Ag -2.196 6.423 46.461", "Ag 2.751 1.024 48.826", "Ag 3.861 2.298 51.180", "Ag 4.969 3.578 53.532", "Ag -0.540 1.668 46.462", "Ag 0.559 2.931 48.825", "Ag 1.664 4.202 51.183", "Ag 2.769 5.483 53.532", "Ag 4.953 3.564 46.459", "Ag -1.644 4.833 48.823", "Ag -0.538 6.114 51.182", "Ag 4.419 0.720 53.532"], "doped": ["Si -1.915 3.324 8.197", "Si 0.009 4.435 8.957", "Si 0.012 4.431 11.312", "Si 1.937 5.541 12.099", "Si 1.939 5.538 14.456", "Si -3.835 6.649 15.241", "Si -3.833 6.646 17.598", "Si -3.840 6.658 8.197", "Si 1.934 1.101 8.957", "Si 1.937 1.097 11.312", "Si 3.862 2.208 12.099", "Si 3.863 2.205 14.456", "Si -1.911 3.316 15.241", "Si -1.909 3.313 17.598", "Si 1.934 3.324 8.197", "Si 3.859 4.435 8.956", "Si 3.862 4.431 11.311", "Si -1.913 5.542 12.098", "Si -1.911 5.538 14.454", "Si 0.014 6.649 15.240", "Si 0.015 6.646 17.598", "Si 0.010 6.658 8.197", "Si 5.784 1.101 8.957", "Si 5.787 1.097 11.312", "Si 0.013 2.208 12.099", "Si 0.015 2.205 14.456", "Si 1.939 3.316 15.245", "Si 1.941 3.312 17.605", "H -1.915 3.324 6.702", "H -3.840 6.658 6.702", "H 1.934 3.324 6.702", "H 0.009 6.658 6.702", "Si 1.941 1.087 18.388", "Si 1.942 1.083 20.746", "Si 3.868 2.197 21.525", "Si 3.869 2.193 23.881", "Si -1.907 3.294 24.681", "Si -1.906 3.286 27.041", "Si 0.019 4.413 27.793", "Si 0.019 4.411 30.140", "Si 1.945 5.469 30.981", "Si 0.014 4.425 18.387", "Si 0.014 4.422 20.745", "Si 1.941 5.533 21.524", "Si 1.942 5.531 23.879", "Si -3.843 6.646 24.679", "Si -3.847 6.645 27.038", "Si 1.940 1.082 27.789", "Si 1.938 1.081 30.134", "Si 3.818 2.217 30.972", "Si 5.790 1.090 18.381", "Si 5.792 1.086 20.736", "Si 0.016 2.197 21.524", "Si 0.016 2.194 23.879", "Si 1.942 3.306 24.656", "Si 1.943 3.304 27.007", "Si 3.867 4.414 27.789", "Si 3.868 4.414 30.133", "Si -1.907 5.526 30.916", "Si 3.867 4.424 18.388", "Si 3.869 4.422 20.746", "Si -1.908 5.531 21.547", "Si -1.907 5.528 23.913", "Si 0.027 6.645 24.682", "Si 0.031 6.644 27.043", "Si 5.792 1.079 27.901", "Si 5.790 1.077 30.303", "Si 0.059 2.214 30.984", "Si 1.944 5.260 33.335", "Si 0.016 -0.041 34.016", "Si 0.020 -0.041 36.366", "Si 1.950 1.143 37.045", "Si 3.638 2.314 33.323", "Si -1.924 3.303 34.003", "Si -1.933 3.337 36.349", "Si 0.083 4.373 36.983", "Si -1.906 5.525 33.269", "Si 3.875 -0.032 34.000", "Si 3.871 -0.029 36.345", "Si 5.799 1.110 37.125", "Si 0.231 2.310 33.341", "C 1.940 3.285 33.973", "Si 1.928 3.276 35.942", "Si 3.743 4.367 37.046", "Ag 4.425 0.744 39.338", "Ag 5.487 2.049 41.714", "Ag -1.095 3.284 44.077", "Ag -0.600 1.681 39.364", "Ag 0.558 2.932 41.720", "Ag 1.648 4.234 44.086", "Ag 4.914 3.642 39.313", "Ag -1.671 4.880 41.702", "Ag -0.562 6.132 44.076", "Ag 2.758 5.458 39.299", "Ag -0.018 0.097 41.725", "Ag 1.103 1.363 44.091", "Ag 2.162 2.648 39.196", "Ag 3.259 3.907 41.683", "Ag 4.389 5.177 44.083", "Ag 0.000 4.528 39.450", "Ag 1.100 5.829 41.724", "Ag 6.045 0.430 44.087", "Ag -2.177 6.528 39.381", "Ag 2.768 1.070 41.700", "Ag 3.850 2.329 44.078", "Ag 0.005 4.549 46.449", "Ag 1.105 5.797 48.817", "Ag 6.062 0.394 51.178", "Ag -0.531 1.673 53.532", "Ag 2.755 5.502 46.452", "Ag 0.004 0.083 48.814", "Ag 1.106 1.353 51.179", "Ag 2.219 2.625 53.532", "Ag 4.401 0.737 46.452", "Ag 5.508 1.986 48.823", "Ag -1.090 3.257 51.178", "Ag 0.019 4.530 53.532", "Ag 2.205 2.641 46.452", "Ag 3.312 3.896 48.818", "Ag 4.418 5.165 51.179", "Ag -2.181 6.435 53.532", "Ag -2.192 6.442 46.455", "Ag 2.754 1.036 48.820", "Ag 3.862 2.303 51.178", "Ag 4.969 3.578 53.532", "Ag -0.540 1.688 46.453", "Ag 0.561 2.943 48.818", "Ag 1.664 4.209 51.181", "Ag 2.769 5.483 53.532", "Ag 4.958 3.586 46.452", "Ag -1.640 4.845 48.820", "Ag -0.536 6.121 51.180", "Ag 4.419 0.720 53.532"]}, "run_times": ["r²SCAN relaxation in our DFT code, 21 runs (133 to 134 atoms): 102 to 364 s each on 16 vCPUs (AMD EPYC, Intel Xeon).", "search of the dopant's sites with the learned potential PET-MAD (133 atoms): 363 s on 16 vCPUs (Intel Xeon).", "r²SCAN single point in our DFT code, 19 runs (2 to 134 atoms): 3 to 536 s each on 16 vCPUs (AMD EPYC, Intel Xeon).", "run in our DFT code that needed a larger machine, 3 runs (133 atoms): 387 to 430 s each on 32 vCPUs (AMD EPYC).", "HSE06 single point in our DFT code, 3 runs (133 atoms): 262 to 418 s each on 60 vCPUs (AMD EPYC, Intel Xeon).", "HSE06 single point in our DFT code, 3 runs (133 atoms): 252 to 294 s each on 32 vCPUs (AMD EPYC).", "r²SCAN relaxation in our DFT code, 3 runs (399 atoms): 496 to 934 s each on 32 vCPUs (AMD EPYC).", "r²SCAN single point in our DFT code, 3 runs (399 atoms): 264 to 882 s each on 32 vCPUs (AMD EPYC).", "r²SCAN band edges of a bulk crystal in our DFT code, 2 runs (2 atoms): 5 s each on 16 vCPUs (AMD EPYC).", "HSE06 band edges of a bulk crystal in our DFT code (2 atoms): 7 s on 16 vCPUs (AMD EPYC)."]}